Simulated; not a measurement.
{"formula": "K2MnW3O12", "space_group": "R-3m", "property": "refractive index and optical absorption", "method": {"name": "r²SCAN+U by independent particles, moved to HSE06's gap, without excitons, local fields, phonons or spin–orbit coupling", "program": "dft", "known_error": "We have no test on magnets, and in our tests on 54 other crystals with direct gaps over 1.2 eV, it missed the refractive index measured below the gap by 3% on average."}, "notes": ["In a magnet one shift for all transitions is crude, and those within an ion's own shell, which colour many such crystals, are missing. If p, d or f levels of W form a band edge, spin–orbit coupling mixes them, which can brighten a weak or forbidden transition, though not one that parity forbids.", "The onsets share the error of HSE06's gap. In our tests on 44 magnetic insulators of 3d metals, HSE06 missed the measured gap, mostly an edge of absorption, by 0.7 eV on average, and was usually too wide.", "Coordinates of k are in the reciprocal axes of the conventional cell.", "The remaining notes are on the crystal's structure and ground state.", "In our tests on oxides, the gap in r²SCAN with a U missed measured ones by 0.5 eV on average, and was about as often too wide as too narrow.", "r²SCAN+U can choose the wrong magnetic order, or give one to a crystal that really has none."], "structure": {"cell": {"a": 7.234, "c": 17.139}, "sites": [["K", "6c", 0, 0, 0.3573], ["Mn", "3a", 0, 0, 0], ["W", "9d", 0.5, 0, 0.5], ["O", "18h", 0.1222, 0.8778, 0.9371], ["O", "18h", 0.124, 0.876, 0.1917]], "relaxed_in": "r²SCAN+U (U = 1.7 eV on Mn and 3 eV on W)", "starting_structure": "a calculated one from the Alexandria database"}, "values": {"refractive_index_at_long_wavelengths": 2.21, "electronic_permittivity": 4.9, "refractive_index_at_589_nm": 2.34, "refractive_index_at_589_nm_by_polarisation": {"across c": 2.28, "along c": 2.45}, "birefringence_at_long_wavelengths": 0.143, "birefringence_at_589_nm": 0.172, "abbe_number": 12, "onset_of_direct_absorption_at_1_per_μm_eV": 3.17, "onset_above_band_gap_eV": 0.35, "onset_of_direct_absorption_at_10_per_μm_eV": 3.52, "direct_absorption_at_589_nm_per_μm": 0, "efficiency_of_an_ideal_solar_cell_0.5_μm_thick_by_direct_absorption_percent": 2.7}, "ground_state": {"method": "r²SCAN+U", "program": "dft", "energy_above_hull_meV_per_atom": 32, "magnetic_order": "ferromagnetic"}, "notes_on_the_results": {"notes": ["Every transition is moved up by 0.99 eV, which makes the least direct gap 3.07 eV, as in HSE06. The band gap in HSE06 is 2.82 eV, and without a phonon or the flip of a spin nothing is absorbed between the two.", "The transition across r²SCAN+U's least direct gap, at a point near k = (0.27, 0, 0.25), is forbidden or nearly so: its Kane energy 2|p|²/m is under 0.01 eV. The first transition at that point whose mean Kane energy is 1 eV or more lies 0.49 eV higher.", "The polarisations' onsets lie close together: their spread, from where one reaches 1 per μm to where all do, is 0.02 eV.", "Up to 10 eV, the mean ε₂, smoothed by 0.1 eV, has peaks of 2.4 at 3.7 eV, 10 at 5.5 eV, 2.0 at 8.1 eV and 2.0 at 9.4 eV.", "Sunlight (AM1.5G) offers 2.9 mA/cm² above the band gap of 2.82 eV, of which a film 500 nm thick on a mirror, with no reflection at its front, absorbs 1.2 by direct transitions. With only the radiative loss of a perfect absorber with that gap, a film's efficiency would be 2.7%."]}, "run_times": {"this_property": ["HSE06 single point with band energies (18 atoms, 3×3×3 k-mesh, bands at 5 k-points, spin-polarised): 54 s on 16 vCPUs (Intel Xeon).", "r²SCAN+U single point with independent-particle optics (18 atoms, 256 k-points, 151 bands, k·p interpolation between the k-points, spin-polarised): 47 s on 16 vCPUs (Intel Xeon).", "r²SCAN+U single point with independent-particle optics (18 atoms, 256 k-points, 1 k-point for the optics, 47 empty bands, spin-polarised): 37 s on 16 vCPUs (Intel Xeon).", "Together these used 37 vCPU-minutes."]}}